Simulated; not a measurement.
{"formula": "Ba3Hf2S7", "space_group": "I4/mmm", "property": "surface energy and band edges", "of": {"face": "(1 0 1)", "termination": "half a plane of Ba, with S at 0.47 Å beneath it as cut"}, "method": {"name": "r²SCAN+rVV10 on a slab, with HSE06 for the band edges that are marked so", "program": "dft", "known_error": "In our tests on ten faces, ionisation energies were on average 0.4 eV off in HSE06 and 0.8 in r²SCAN, and up to 1.1 and 1.7 too low (MgO), and seven faces' affinities 0.3 and 0.4 eV off on average, and up to 0.9 and 1.2; the surface energy is untested."}, "notes": ["The cut leaves half of one plane on each side, and a face that ends in a whole plane can have very different values.", "The cut breaks 18.6 Ba–S (3.30 to 3.53 Å) and 3.1 Hf–S (2.48 Å) bonds per nm², for the two new faces together.", "The slab is bare and stoichiometric. A learned potential (PET-OMat) chose its cut and starting positions, from which r²SCAN+rVV10 relaxed it, with its middle held. A reconstruction may have been missed.", "The values leave out spin–orbit coupling."], "caution": "The crystal's structure or ground state is in some doubt; see the notes after the results.", "structure": {"cell": {"a": 4.954, "c": 25.551}, "sites": [["Ba", "2a", 0, 0, 0], ["Ba", "4e", 0, 0, 0.1814], ["Hf", "4e", 0, 0, 0.4002], ["S", "2b", 0, 0, 0.5], ["S", "4e", 0, 0, 0.3024], ["S", "8g", 0, 0.5, 0.0958]], "relaxed_in": "r²SCAN+rVV10", "starting_structure": "a calculated one from the Alexandria database", "slab": {"atoms": 120, "thickness_A": 24.3, "surface_cell": {"a": 9.91, "b": 13.25, "gamma": 100.8}}}, "values": {"surface_energy_J_per_m2": 0.67, "ionisation_energy_eV": 4.63, "electron_affinity_eV": 3.62, "ionisation_energy_hse06_eV": 4.95, "electron_affinity_hse06_eV": 3.45, "gap_at_face_eV": 1.02, "tensile_surface_stress_averaged_over_directions_N_per_m": 0.6, "outer_atoms_move_out_from_slab_middle_A": {"Ba": -0.47}}, "ground_state": {"method": "r²SCAN+rVV10", "program": "dft", "energy_above_hull_meV_per_atom": 5, "magnetic_order": "none"}, "notes_on_the_results": {"notes": ["Another cut of this face gives 0.75 J/m².", "The remaining notes are on the crystal's structure and ground state.", "At its size, the gap in r²SCAN+rVV10 is typically 20 to 40% too narrow, by our tests, and can be under half the real one."]}, "run_times": {"this_property": ["The learned potential PET-OMat, first guess at the structure, which DFT may not use (12 atoms): 10 s on 4 vCPUs (AMD EPYC).", "The learned potential PET-OMat, screening and relaxations of candidate slabs, 3 runs (at most 128 atoms): from 72 s (1 face) to 8.2 min (14 faces) on 16 vCPUs (AMD EPYC), summing to 12 min.", "r²SCAN+rVV10 relaxation in a fixed cell (12 atoms, 16 k-points, cell with vacuum, 5 steps): 20 s on 4 vCPUs (AMD EPYC).", "r²SCAN+rVV10 relaxation in a fixed cell, 7 runs (cell with vacuum): from 11 s (24 atoms, 16 k-points, 2 steps) to 2.8 min (120 atoms, 4 k-points, 8 steps) on 16 vCPUs (AMD EPYC), summing to 9.3 min.", "r²SCAN+rVV10 single point, 4 runs (12 atoms): from 12 s (25 k-points, cell with vacuum) to 15 s (108 k-points) on 4 vCPUs (AMD EPYC), summing to 51 s.", "r²SCAN+rVV10 single point, 12 runs: from 11 s (24 atoms, 36 k-points, cell with vacuum) to 2.3 min (120 atoms, 6 k-points, cell with vacuum) on 16 vCPUs (AMD EPYC), summing to 10 min.", "r²SCAN+rVV10 single point with band energies, 4 runs (cell with vacuum): from 23 s (24 atoms, 36 k-points, bands at 17 k-points) to 4.5 min (120 atoms, 6 k-points, bands at 14 k-points) on 16 vCPUs (AMD EPYC), summing to 12 min.", "r²SCAN+rVV10 single point with band energies, 2 runs (12 atoms, bands at 1 k-point): 8 s (25 k-points) and 11 s (64 k-points) on 4 vCPUs (AMD EPYC).", "HSE06 single point with band energies (12 atoms, 64 k-points, bands at 2 k-points): 24 s on 16 vCPUs (AMD EPYC).", "HSE06 single point, 4 runs (cell with vacuum): from 17 s (12 atoms, 16 k-points) to 3.2 min (60 atoms, 4 k-points) on 16 vCPUs (AMD EPYC), summing to 9.0 min.", "Together these used 14 vCPU-hours.", "These runs were for 4 cuts of its faces together."]}}